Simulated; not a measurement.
{"formula": "C9H6Cd2Cl3N7", "space_group": "P2_1", "property": "orbital make-up of the electronic states", "method": {"name": "r²SCAN+rVV10, with Löwdin's projections of the states", "program": "our DFT code", "known_error": "In our tests on 61 crystals, our DFT code and VASP agreed within 0.05 eV on a centre and 1 point on a share nine times in ten, but another choice of orbitals often changes a share by 10 to 60% of itself, and typically moves a centre by 0.1 eV, or by 0.3 for an early metal's d and 0.7 for a metal's p."}, "notes": ["Our DFT code projects the states on free atoms' orbitals, made orthogonal by Löwdin's method, and our own script averages over energy, so counts and shares are approximate.", "A shell's centre is the mean energy of the middle 80% of its filled states, over all its element's atoms, and its marks are the means around their 10% and 90% points. Its count includes its share of the bonds, so a formally empty shell has one too.", "In our tests against measurement (in arXiv:1505.05245 and arXiv:2007.11150), r²SCAN put the d states of Zn and Cd 1.6 to 3.2 eV too high.", "Energies are from the valence-band top, and states are counted down to −12 eV, or −17 for Cd 4d. A shell may have gaps between its marks, so its centre is a mean and needn't be a level. Weight in a distant band can pull a mark far out, and the centre too.", "The shares of the highest filled and the lowest empty state are means over any states that are degenerate with them. Those within 0.3 eV can differ, since a flatter band nearby can outweigh that state.", "The rest of the states lies in shells that aren't named, such as most elements' outer s, or in no orbital, as between the atoms. Most metals' empty p shells aren't projected on, so their neighbours' counts and shares take in part of that weight.", "The remaining notes are on the crystal's structure and ground state.", "The gap in r²SCAN+rVV10 is typically 20 to 30% too narrow, by our tests."], "caution": "Some of these results are doubtful; see the notes after them.", "values": {"filled_shells": {"Cd 4d": {"electrons_per_atom": 10.0, "centre_eV": -6.52, "lower_mark_eV": -6.9, "upper_mark_eV": -5.5}, "C 2p": {"electrons_per_atom": 2.7, "centre_eV": -4.9, "lower_mark_eV": -10.0, "upper_mark_eV": -0.8}, "N 2p": {"electrons_per_atom": 3.4, "centre_eV": -4.54, "lower_mark_eV": -10.4, "upper_mark_eV": -1.2}, "H 1s": {"electrons_per_atom": 0.7, "centre_eV": -6.05, "lower_mark_eV": -10.0, "upper_mark_eV": -3.2}, "Cl 3p": {"electrons_per_atom": 5.7, "centre_eV": -1.37, "lower_mark_eV": -3.3, "upper_mark_eV": -0.5}}, "shares_within_0.3_eV_of_the_valence_band_top_percent": {"C 2p": 64, "N 2p": 23, "Cl 3p": 11, "Cd 4d": 1, "the rest": 1}, "shares_within_0.3_eV_of_the_conduction_band_bottom_percent": {"C 2p": 71, "N 2p": 23, "the rest": 5}, "shares_of_the_highest_filled_state_percent": {"C 2p": 66, "N 2p": 22, "Cl 3p": 10, "the rest": 1}, "shares_of_the_lowest_empty_state_percent": {"C 2p": 70, "N 2p": 25, "Cl 3p": 1, "the rest": 5}}, "structure": {"cell": {"a": 6.85, "b": 7.295, "c": 14.095, "beta": 92.19}, "sites": [["Cd", "2a", 0.1587, 0, 0.0759], ["Cd", "2a", 0.306, 0.2577, 0.8439], ["C", "2a", 0.0241, 0.2612, 0.6459], ["C", "2a", 0.128, 0.328, 0.3662], ["C", "2a", 0.1826, 0.3536, 0.2737], ["C", "2a", 0.2709, 0.3044, 0.4379], ["C", "2a", 0.3202, 0.2393, 0.6107], ["C", "2a", 0.3794, 0.3537, 0.2521], ["C", "2a", 0.4345, 0.365, 0.1536], ["C", "2a", 0.4689, 0.3062, 0.4177], ["C", "2a", 0.4782, 0.83, 0.6754], ["N", "2a", 0.0198, 0.2929, 0.5541], ["N", "2a", 0.2058, 0.2264, 0.6839], ["N", "2a", 0.2115, 0.2785, 0.532], ["N", "2a", 0.3443, 0.2734, 0.0825], ["N", "2a", 0.4138, 0.9217, 0.9718], ["N", "2a", 0.4149, 0.9593, 0.8792], ["N", "2a", 0.4426, 0.3121, 0.0054], ["H", "2a", -0.0239, 0.326, 0.384], ["H", "2a", 0.105, 0.7654, 0.3125], ["H", "2a", 0.0722, 0.3736, 0.2177], ["H", "2a", 0.3259, 0.8252, 0.6932], ["H", "2a", 0.4182, 0.7883, 0.527], ["H", "2a", 0.4765, 0.2231, 0.6135], ["Cl", "2a", 0.0185, 0.6484, 0.0765], ["Cl", "2a", 0.1496, 0.5797, 0.837], ["Cl", "2a", 0.3708, 0.881, 0.2195]], "relaxed_in": "r²SCAN+rVV10", "starting_structure": "a measured one from the Crystallography Open Database"}, "ground_state": {"method": "r²SCAN+rVV10", "program": "our DFT code", "energy_above_hull_meV_per_atom": 222, "magnetic_order": "none"}, "notes_on_the_results": {"notes": ["What a shell has below the lowest energy that is counted, as in the 2s bands of N, O and F, is left out, so its count can be short. That limit may run through a band here, so the marks and centres of N 2p and H 1s may depend on it."]}, "run_times": {"this_property": ["Our DFT code, r²SCAN+rVV10 single point with density of states (54 atoms, 48 k-points, 256-point k-mesh for the density of states): 4.5 min on 16 vCPUs (AMD EPYC)."]}}